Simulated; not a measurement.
{"series": "A film of a wurtzite-type crystal (0001), 8 cation planes thick, at the polar bulk's lattice, between NiAl(110) electrodes", "what_changes": "the film", "about": "These values are gathered from the members' own records, and the series may have further members that aren't given here. A pair of members is compared in the methods that have both. The methods disagree on it if two put it in opposite orders, each by more than any stated margin, and it's otherwise too close to tell if one is within that margin. Signs are counted likewise. A percentage is null where the mean size is within the margin. Agreement between methods doesn't show that they're right.", "quantities": [{"quantity": "the electron barrier at the top electrode, with the polarisation pointing towards it, with HSE06's band edges, in eV", "methods_and_checks": ["Each is a shorted, periodic stack at 0 K, relaxed in r²SCAN+rVV10 in VASP from one domain, with interfaces that the learned potential PET-MAD proposed. The other methods are single points on that structure. The electrodes are strained onto the film, by amounts and in cells that can differ between members. An alloy is one ordered arrangement. A stack with an electrode of pure Fe, Co or Ni has collinear spin, and any other has no spin, even if it's magnetic. A barrier is the distance from the Fermi level to the film's band edge, extrapolated to its outermost cations along the straight line of the electrostatic potential at its middle's atoms, whose slope is the field. In a polar (001) fluorite that line is fitted with a tail from each face, which falls to 31% a plane, so its field is the one that the middle would have without the faces' distortions. The values with HSE06's edges are r²SCAN+rVV10's, moved by HSE06's shift of the edge in the film's bulk, so for one bulk their changes are r²SCAN+rVV10's own. These ideal interfaces miss our marks against measured ones, which are rough, oxidised and full of defects. Our 52 barriers with HSE06's edges are a mean of 0.6 eV (28%) off, counting three that we couldn't calculate as wholly wrong, and their changes between electrodes 0.47 eV (94%), with 71% of signs right. In GaN the Fermi level always came out too near the valence band, by up to 1.2 eV. In our own tests, HSE06 in the whole stack differed from its edges alone by a mean of 0.15 eV, and by up to 0.7 (25%). An electrode twice as thick moved two stacks' barriers by up to 0.07 eV (3%), and Quantum ESPRESSO matched VASP's PBEsol barriers to a mean of 0.01 eV (under 1%). Faces of nearly the same energy can have very different barriers, and the search can miss a lower one. Between HfO₂, Hf₀.₅Zr₀.₅O₂ and ZrO₂ on one electrode, beyond the usual shift between those films, 30% of the barriers differed by over 0.25 eV (14% of their mean), and the worst by 2.5 eV, which can reverse the change on switching. So such a difference may come from the face that was found, and not from the film or electrode."], "members": [{"member": "AlN", "note": "Its cell has 42 Å², with an electrode strained by up to 6%.", "HSE06's edges on r²SCAN+rVV10's line-up": 2.88}, {"member": "GaN", "note": "Its cell has 44 Å², with an electrode strained by up to 4%. It has doubts on carriers that may spill into the film in r²SCAN+rVV10.", "HSE06's edges on r²SCAN+rVV10's line-up": 1.52}, {"member": "ZnO", "note": "Its cell has 45 Å², with an electrode strained by up to 2%. It has doubts on the k-mesh. ", "HSE06's edges on r²SCAN+rVV10's line-up": 0.5}]}, {"quantity": "the electron barrier at the top electrode, with the polarisation pointing towards it, in eV", "methods_and_checks": ["Each is a shorted, periodic stack at 0 K, relaxed in r²SCAN+rVV10 in VASP from one domain, with interfaces that the learned potential PET-MAD proposed. The other methods are single points on that structure. The electrodes are strained onto the film, by amounts and in cells that can differ between members. An alloy is one ordered arrangement. A stack with an electrode of pure Fe, Co or Ni has collinear spin, and any other has no spin, even if it's magnetic. A barrier is the distance from the Fermi level to the film's band edge, extrapolated to its outermost cations along the straight line of the electrostatic potential at its middle's atoms, whose slope is the field. In a polar (001) fluorite that line is fitted with a tail from each face, which falls to 31% a plane, so its field is the one that the middle would have without the faces' distortions. These ideal interfaces miss our marks against measured ones, which are rough, oxidised and full of defects. Our 52 barriers with HSE06's edges are a mean of 0.6 eV (28%) off, counting three that we couldn't calculate as wholly wrong, and their changes between electrodes 0.47 eV (94%), with 71% of signs right. In GaN the Fermi level always came out too near the valence band, by up to 1.2 eV. In our own tests, HSE06 in the whole stack differed from its edges alone by a mean of 0.15 eV, and by up to 0.7 (25%). An electrode twice as thick moved two stacks' barriers by up to 0.07 eV (3%), and Quantum ESPRESSO matched VASP's PBEsol barriers to a mean of 0.01 eV (under 1%). Faces of nearly the same energy can have very different barriers, and the search can miss a lower one. Between HfO₂, Hf₀.₅Zr₀.₅O₂ and ZrO₂ on one electrode, beyond the usual shift between those films, 30% of the barriers differed by over 0.25 eV (14% of their mean), and the worst by 2.5 eV, which can reverse the change on switching. So such a difference may come from the face that was found, and not from the film or electrode."]}, {"quantity": "the electron barrier at the top electrode, with the polarisation pointing away from it, with HSE06's band edges, in eV", "methods_and_checks": ["Each is a shorted, periodic stack at 0 K, relaxed in r²SCAN+rVV10 in VASP from one domain, with interfaces that the learned potential PET-MAD proposed. The other methods are single points on that structure. The electrodes are strained onto the film, by amounts and in cells that can differ between members. An alloy is one ordered arrangement. A stack with an electrode of pure Fe, Co or Ni has collinear spin, and any other has no spin, even if it's magnetic. A barrier is the distance from the Fermi level to the film's band edge, extrapolated to its outermost cations along the straight line of the electrostatic potential at its middle's atoms, whose slope is the field. In a polar (001) fluorite that line is fitted with a tail from each face, which falls to 31% a plane, so its field is the one that the middle would have without the faces' distortions. The values with HSE06's edges are r²SCAN+rVV10's, moved by HSE06's shift of the edge in the film's bulk, so for one bulk their changes are r²SCAN+rVV10's own. These ideal interfaces miss our marks against measured ones, which are rough, oxidised and full of defects. Our 52 barriers with HSE06's edges are a mean of 0.6 eV (28%) off, counting three that we couldn't calculate as wholly wrong, and their changes between electrodes 0.47 eV (94%), with 71% of signs right. In GaN the Fermi level always came out too near the valence band, by up to 1.2 eV. In our own tests, HSE06 in the whole stack differed from its edges alone by a mean of 0.15 eV, and by up to 0.7 (25%). An electrode twice as thick moved two stacks' barriers by up to 0.07 eV (3%), and Quantum ESPRESSO matched VASP's PBEsol barriers to a mean of 0.01 eV (under 1%). Faces of nearly the same energy can have very different barriers, and the search can miss a lower one. Between HfO₂, Hf₀.₅Zr₀.₅O₂ and ZrO₂ on one electrode, beyond the usual shift between those films, 30% of the barriers differed by over 0.25 eV (14% of their mean), and the worst by 2.5 eV, which can reverse the change on switching. So such a difference may come from the face that was found, and not from the film or electrode."], "members": [{"member": "AlN", "note": "Its cell has 42 Å², with an electrode strained by up to 6%.", "HSE06's edges on r²SCAN+rVV10's line-up": 2.4}, {"member": "GaN", "note": "Its cell has 44 Å², with an electrode strained by up to 4%. It has doubts on carriers that may spill into the film in r²SCAN+rVV10.", "HSE06's edges on r²SCAN+rVV10's line-up": 0.67}, {"member": "ZnO", "note": "Its cell has 45 Å², with an electrode strained by up to 2%. It has doubts on the k-mesh. ", "HSE06's edges on r²SCAN+rVV10's line-up": -0.61}]}, {"quantity": "the electron barrier at the top electrode, with the polarisation pointing away from it, in eV", "methods_and_checks": ["Each is a shorted, periodic stack at 0 K, relaxed in r²SCAN+rVV10 in VASP from one domain, with interfaces that the learned potential PET-MAD proposed. The other methods are single points on that structure. The electrodes are strained onto the film, by amounts and in cells that can differ between members. An alloy is one ordered arrangement. A stack with an electrode of pure Fe, Co or Ni has collinear spin, and any other has no spin, even if it's magnetic. A barrier is the distance from the Fermi level to the film's band edge, extrapolated to its outermost cations along the straight line of the electrostatic potential at its middle's atoms, whose slope is the field. In a polar (001) fluorite that line is fitted with a tail from each face, which falls to 31% a plane, so its field is the one that the middle would have without the faces' distortions. These ideal interfaces miss our marks against measured ones, which are rough, oxidised and full of defects. Our 52 barriers with HSE06's edges are a mean of 0.6 eV (28%) off, counting three that we couldn't calculate as wholly wrong, and their changes between electrodes 0.47 eV (94%), with 71% of signs right. In GaN the Fermi level always came out too near the valence band, by up to 1.2 eV. In our own tests, HSE06 in the whole stack differed from its edges alone by a mean of 0.15 eV, and by up to 0.7 (25%). An electrode twice as thick moved two stacks' barriers by up to 0.07 eV (3%), and Quantum ESPRESSO matched VASP's PBEsol barriers to a mean of 0.01 eV (under 1%). Faces of nearly the same energy can have very different barriers, and the search can miss a lower one. Between HfO₂, Hf₀.₅Zr₀.₅O₂ and ZrO₂ on one electrode, beyond the usual shift between those films, 30% of the barriers differed by over 0.25 eV (14% of their mean), and the worst by 2.5 eV, which can reverse the change on switching. So such a difference may come from the face that was found, and not from the film or electrode."]}, {"quantity": "the upward polarisation in the film's middle, as a share of the bulk's at the same strain, after relaxing from the upward state", "methods_and_checks": ["Each is a shorted, periodic stack at 0 K, relaxed in r²SCAN+rVV10 in VASP from one domain, with interfaces that the learned potential PET-MAD proposed. The other methods are single points on that structure. The electrodes are strained onto the film, by amounts and in cells that can differ between members. An alloy is one ordered arrangement. A stack with an electrode of pure Fe, Co or Ni has collinear spin, and any other has no spin, even if it's magnetic. The barriers' changes on switching also miss our mark. Eight are a mean of 0.7 eV (130%) from measured ones, which is worse than guessing no change. SrRuO₃'s screening length on BaTiO₃ is 2.1 and 3.4 times two measured ones. An electrode twice as thick moved two stacks' changes by 0.05 eV (14 and 10%). Faces of nearly the same energy can have very different barriers, and the search can miss a lower one. Between HfO₂, Hf₀.₅Zr₀.₅O₂ and ZrO₂ on one electrode, beyond the usual shift between those films, 30% of the barriers differed by over 0.25 eV (14% of their mean), and the worst by 2.5 eV, which can reverse the change on switching. So such a difference may come from the face that was found, and not from the film or electrode."], "members": [{"member": "AlN", "note": "Its cell has 42 Å², with an electrode strained by up to 6%.", "r²SCAN+rVV10": 1.01}, {"member": "GaN", "note": "Its cell has 44 Å², with an electrode strained by up to 4%. It has doubts on carriers that may spill into the film in r²SCAN+rVV10.", "r²SCAN+rVV10": 1.01}, {"member": "ZnO", "note": "Its cell has 45 Å², with an electrode strained by up to 2%. It has doubts on the k-mesh. ", "r²SCAN+rVV10": 1.03}]}, {"quantity": "the top electrode's electron barrier with the polarisation pointing away from it, less that with it pointing towards it, in eV", "methods_and_checks": ["Each is a shorted, periodic stack at 0 K, relaxed in r²SCAN+rVV10 in VASP from one domain, with interfaces that the learned potential PET-MAD proposed. The other methods are single points on that structure. The electrodes are strained onto the film, by amounts and in cells that can differ between members. An alloy is one ordered arrangement. A stack with an electrode of pure Fe, Co or Ni has collinear spin, and any other has no spin, even if it's magnetic. A barrier is the distance from the Fermi level to the film's band edge, extrapolated to its outermost cations along the straight line of the electrostatic potential at its middle's atoms, whose slope is the field. In a polar (001) fluorite that line is fitted with a tail from each face, which falls to 31% a plane, so its field is the one that the middle would have without the faces' distortions. A cubic electrode on a perovskite starts from one registry in both polarities, and otherwise each polarity has its own lowest interfaces. A change in their bonding can outweigh the imperfect screening, and reverse the sign. The barriers' changes on switching also miss our mark. Eight are a mean of 0.7 eV (130%) from measured ones, which is worse than guessing no change. SrRuO₃'s screening length on BaTiO₃ is 2.1 and 3.4 times two measured ones. An electrode twice as thick moved two stacks' changes by 0.05 eV (14 and 10%). Faces of nearly the same energy can have very different barriers, and the search can miss a lower one. Between HfO₂, Hf₀.₅Zr₀.₅O₂ and ZrO₂ on one electrode, beyond the usual shift between those films, 30% of the barriers differed by over 0.25 eV (14% of their mean), and the worst by 2.5 eV, which can reverse the change on switching. So such a difference may come from the face that was found, and not from the film or electrode."], "members": [{"member": "AlN", "note": "Its cell has 42 Å², with an electrode strained by up to 6%.", "r²SCAN+rVV10": -0.48, "PBEsol": -0.41, "LDA": -0.39, "RPBE": -0.45}, {"member": "GaN", "note": "Its cell has 44 Å², with an electrode strained by up to 4%. It has doubts on carriers that may spill into the film in r²SCAN+rVV10.", "r²SCAN+rVV10": -0.85, "PBEsol": -0.76, "LDA": -0.76, "RPBE": -0.78}, {"member": "ZnO", "note": "Its cell has 45 Å², with an electrode strained by up to 2%. It has doubts on the k-mesh. ", "r²SCAN+rVV10": -1.11, "PBEsol": -0.89, "LDA": -0.89, "RPBE": -0.98}], "agreement": {"margin": 0.05, "all methods": {"on_each_member's_sign": {"agree": 3, "disagree": 0}, "on_each_pair's_order": {"agree": 3, "disagree": 0}}, "PBEsol against r²SCAN+rVV10": {"on_each_member's_sign": {"agree": 3, "disagree": 0}, "on_each_pair's_order": {"agree": 3, "disagree": 0}, "mean_difference": 0.127, "mean_absolute_difference_as_percent_of_the_mean_size": 15.6, "mean_absolute_difference_in_changes_between_members_as_percent_of_their_mean_size": 23.8}, "LDA against r²SCAN+rVV10": {"on_each_member's_sign": {"agree": 3, "disagree": 0}, "on_each_pair's_order": {"agree": 3, "disagree": 0}, "mean_difference": 0.133, "mean_absolute_difference_as_percent_of_the_mean_size": 16.4, "mean_absolute_difference_in_changes_between_members_as_percent_of_their_mean_size": 20.6}, "RPBE against r²SCAN+rVV10": {"on_each_member's_sign": {"agree": 3, "disagree": 0}, "on_each_pair's_order": {"agree": 3, "disagree": 0}, "mean_difference": 0.0767, "mean_absolute_difference_as_percent_of_the_mean_size": 9.4, "mean_absolute_difference_in_changes_between_members_as_percent_of_their_mean_size": 15.9}}}, {"quantity": "the top electrode's effective screening length, in Å", "methods_and_checks": ["Each is a shorted, periodic stack at 0 K, relaxed in r²SCAN+rVV10 in VASP from one domain, with interfaces that the learned potential PET-MAD proposed. The other methods are single points on that structure. The electrodes are strained onto the film, by amounts and in cells that can differ between members. An alloy is one ordered arrangement. A stack with an electrode of pure Fe, Co or Ni has collinear spin, and any other has no spin, even if it's magnetic. A barrier is the distance from the Fermi level to the film's band edge, extrapolated to its outermost cations along the straight line of the electrostatic potential at its middle's atoms, whose slope is the field. In a polar (001) fluorite that line is fitted with a tail from each face, which falls to 31% a plane, so its field is the one that the middle would have without the faces' distortions. The effective screening length is ε₀ times the barrier's change on switching, over the displacement field's. A cubic electrode on a perovskite starts from one registry in both polarities, and otherwise each polarity has its own lowest interfaces. A change in their bonding can outweigh the imperfect screening, and reverse the sign. The barriers' changes on switching also miss our mark. Eight are a mean of 0.7 eV (130%) from measured ones, which is worse than guessing no change. SrRuO₃'s screening length on BaTiO₃ is 2.1 and 3.4 times two measured ones. An electrode twice as thick moved two stacks' changes by 0.05 eV (14 and 10%). Faces of nearly the same energy can have very different barriers, and the search can miss a lower one. Between HfO₂, Hf₀.₅Zr₀.₅O₂ and ZrO₂ on one electrode, beyond the usual shift between those films, 30% of the barriers differed by over 0.25 eV (14% of their mean), and the worst by 2.5 eV, which can reverse the change on switching. So such a difference may come from the face that was found, and not from the film or electrode."], "members": [{"member": "AlN", "note": "Its cell has 42 Å², with an electrode strained by up to 6%.", "r²SCAN+rVV10": -0.015}, {"member": "GaN", "note": "Its cell has 44 Å², with an electrode strained by up to 4%. It has doubts on carriers that may spill into the film in r²SCAN+rVV10.", "r²SCAN+rVV10": -0.027}, {"member": "ZnO", "note": "Its cell has 45 Å², with an electrode strained by up to 2%. It has doubts on the k-mesh. ", "r²SCAN+rVV10": -0.054}]}, {"quantity": "the field along the polarisation, in MV/cm", "methods_and_checks": ["Each is a shorted, periodic stack at 0 K, relaxed in r²SCAN+rVV10 in VASP from one domain, with interfaces that the learned potential PET-MAD proposed. The other methods are single points on that structure. The electrodes are strained onto the film, by amounts and in cells that can differ between members. An alloy is one ordered arrangement. A stack with an electrode of pure Fe, Co or Ni has collinear spin, and any other has no spin, even if it's magnetic. A barrier is the distance from the Fermi level to the film's band edge, extrapolated to its outermost cations along the straight line of the electrostatic potential at its middle's atoms, whose slope is the field. In a polar (001) fluorite that line is fitted with a tail from each face, which falls to 31% a plane, so its field is the one that the middle would have without the faces' distortions. A cubic electrode on a perovskite starts from one registry in both polarities, and otherwise each polarity has its own lowest interfaces. A change in their bonding can outweigh the imperfect screening, and reverse the sign. The barriers' changes on switching also miss our mark. Eight are a mean of 0.7 eV (130%) from measured ones, which is worse than guessing no change. SrRuO₃'s screening length on BaTiO₃ is 2.1 and 3.4 times two measured ones. An electrode twice as thick moved two stacks' changes by 0.05 eV (14 and 10%). Faces of nearly the same energy can have very different barriers, and the search can miss a lower one. Between HfO₂, Hf₀.₅Zr₀.₅O₂ and ZrO₂ on one electrode, beyond the usual shift between those films, 30% of the barriers differed by over 0.25 eV (14% of their mean), and the worst by 2.5 eV, which can reverse the change on switching. So such a difference may come from the face that was found, and not from the film or electrode."], "members": [{"member": "AlN", "note": "Its cell has 42 Å², with an electrode strained by up to 6%.", "r²SCAN+rVV10": 2.72, "PBEsol": 2.33, "LDA": 2.23, "RPBE": 2.56}, {"member": "GaN", "note": "Its cell has 44 Å², with an electrode strained by up to 4%. It has doubts on carriers that may spill into the film in r²SCAN+rVV10.", "r²SCAN+rVV10": 4.7, "PBEsol": 4.18, "LDA": 4.16, "RPBE": 4.3}, {"member": "ZnO", "note": "Its cell has 45 Å², with an electrode strained by up to 2%. It has doubts on the k-mesh. ", "r²SCAN+rVV10": 6.04, "PBEsol": 4.86, "LDA": 4.84, "RPBE": 5.35}], "agreement": {"margin": 0.3, "all methods": {"on_each_member's_sign": {"agree": 3, "disagree": 0}, "on_each_pair's_order": {"agree": 3, "disagree": 0}}, "PBEsol against r²SCAN+rVV10": {"on_each_member's_sign": {"agree": 3, "disagree": 0}, "on_each_pair's_order": {"agree": 3, "disagree": 0}, "mean_difference": -0.697, "mean_absolute_difference_as_percent_of_the_mean_size": 15.5, "mean_absolute_difference_in_changes_between_members_as_percent_of_their_mean_size": 23.8}, "LDA against r²SCAN+rVV10": {"on_each_member's_sign": {"agree": 3, "disagree": 0}, "on_each_pair's_order": {"agree": 3, "disagree": 0}, "mean_difference": -0.743, "mean_absolute_difference_as_percent_of_the_mean_size": 16.6, "mean_absolute_difference_in_changes_between_members_as_percent_of_their_mean_size": 21.4}, "RPBE against r²SCAN+rVV10": {"on_each_member's_sign": {"agree": 3, "disagree": 0}, "on_each_pair's_order": {"agree": 3, "disagree": 0}, "mean_difference": -0.417, "mean_absolute_difference_as_percent_of_the_mean_size": 9.3, "mean_absolute_difference_in_changes_between_members_as_percent_of_their_mean_size": 16.0}}}]}